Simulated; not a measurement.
{"material": "amorphous La₀.₉Ti₀.₁O₁.₅₅ on monolayer WSe₂", "family": "amorphous insulators on monolayer channels", "design": {"channel": "WSe2", "host": "La", "guest": "Ti", "share": 0.1, "nitrogen": 0}, "what": "one cell of amorphous La₀.₉Ti₀.₁O₁.₅₅", "formula": "La32Ti4O56", "method": "Quenched from the melt with the learned potential PET-MAD, which also gave the vibrations, and relaxed with its cell in r²SCAN (our DFT code). The gap with vibrations is from one snapshot, so its difference from the gap at rest is noisy. A gap is at Γ. It passes over one filled level for every 20 anions, and up to as many empty ones that are spread over fewer than ten atoms. The optical permittivity is from r²SCAN in VASP.", "check_against_measurements": {"summary": "This method failed its check, against 20 barriers for holes by photoemission on MoS₂ and WS₂ of one or more layers. A change of insulator was 1.31 eV off (root mean square), where 0.5 was allowed and predicting no change gives 1.28. The values were 1.0 eV off, and the worst, one each of TiO₂ and ZnO, 2.5 eV. Three changes of channel on silica were 0.95 eV off, against 0.57. Six conduction edges by internal photoemission were from 0.4 eV too low to 1.4 eV too high. These figures are from before hydrogen was tethered to the anions in the melt. The channel's gap, which the barrier for electrons subtracts, is unchecked, as are the density, the permittivity and the bonds.", "properties": {}}, "caveats": ["By our own rule, a cell is partly crystallised if its cations' strongest Bragg peak is over half a perfect crystal's. Glassy ones have 0.15 to 0.4 of it, and some lie between.", "The hybrid's gaps of these glasses can miss those of real films by about 2 eV either way. Silica's is 9.9 eV against a measured 8.9 (Afanas'ev and Stesmans, 2000)."], "quench_ps": 13.8, "partly_crystallised": false, "density_g_cm3": 5.676, "optical_permittivity_zz": 4.127, "gap_ev": {"r2scan": 3.695, "hse06": 4.67, "dielectric_dependent_pbe0": 5.35, "dielectric_dependent_pbe0_with_vibrations": 4.93}, "cations": {"La": {"anions_around": 6.312, "median_bond_angstrom": 2.457}, "Ti": {"anions_around": 4.25, "median_bond_angstrom": 1.826}}, "largest_force_left_ev_angstrom": 0.044, "structure_from_learned_potential": {"lattice_angstrom": [[11.71, 0.0, 0.0], [0.0, 11.71, 0.0], [0.0, 0.0, 11.71]], "sites_fractional": [["O", 0.7021, 0.6859, 0.0292], ["La", 0.733, 0.887, 0.0266], ["O", 0.7202, 0.8641, 0.229], ["O", 0.1548, 0.8482, 0.2853], ["O", 0.1124, 0.2727, 0.5176], ["O", 0.302, 0.528, 0.5567], ["O", 0.3298, 0.6721, 0.7535], ["La", 0.783, 0.6577, 0.213], ["La", 0.8772, 0.6454, 0.8967], ["La", 0.4866, 0.1502, 0.433], ["O", 0.7667, 0.8101, 0.827], ["O", 0.9376, 0.9661, 0.0171], ["Ti", 0.2758, 0.0491, 0.9161], ["La", 0.0435, 0.5161, 0.1973], ["O", 0.3369, 0.0241, 0.512], ["O", 0.7082, 0.5234, 0.8506], ["O", 0.8756, 0.4792, 0.2968], ["La", 0.0773, 0.8253, 0.1088], ["O", 0.0206, 0.1786, 0.7304], ["La", 0.2757, 0.6829, 0.3448], ["Ti", 0.9761, 0.0984, 0.0901], ["O", 0.6918, 0.0729, 0.9587], ["O", 0.2117, 0.1939, 0.9187], ["O", 0.2043, 0.6731, 0.1265], ["O", 0.1384, 0.5496, 0.3661], ["La", 0.4026, 0.8279, 0.0819], ["O", 0.8547, 0.9539, 0.4944], ["O", 0.1909, 0.7768, 0.5338], ["La", 0.2611, 0.0103, 0.3219], ["O", 0.5431, 0.8483, 0.7078], ["La", 0.9232, 0.3127, 0.6043], ["La", 0.592, 0.2068, 0.0764], ["La", 0.0168, 0.8502, 0.4494], ["O", 0.4311, 0.7259, 0.4737], ["O", 0.8803, 0.1278, 0.2047], ["O", 0.2633, 0.4401, 0.7923], ["La", 0.4029, 0.3017, 0.8634], ["O", 0.4632, 0.2007, 0.7069], ["La", 0.533, 0.5418, 0.4772], ["O", 0.5018, 0.4849, 0.6981], ["O", 0.1029, 0.0418, 0.4562], ["La", 0.857, 0.591, 0.491], ["O", 0.9394, 0.7358, 0.6043], ["O", 0.6048, 0.9854, 0.4592], ["La", 0.4997, 0.5218, 0.1533], ["O", 0.5433, 0.8679, 0.9547], ["La", 0.853, 0.1019, 0.8297], ["O", 0.4178, 0.102, 0.9588], ["O", 0.1128, 0.0975, 0.1705], ["O", 0.6843, 0.7003, 0.5009], ["O", 0.8507, 0.2207, 0.4334], ["La", 0.2391, 0.5916, 0.9493], ["La", 0.7266, 0.3524, 0.3382], ["O", 0.6357, 0.5356, 0.304], ["O", 0.5469, 0.3298, 0.4802], ["O", 0.2334, 0.931, 0.0102], ["O", 0.7074, 0.08, 0.7051], ["La", 0.5459, 0.0258, 0.8064], ["Ti", 0.7484, 0.3957, 0.9235], ["O", 0.4351, 0.6324, 0.9871], ["O", 0.32, 0.2077, 0.3158], ["La", 0.0495, 0.3427, 0.8776], ["O", 0.0768, 0.6534, 0.8546], ["La", 0.5754, 0.6915, 0.854], ["O", 0.4296, 0.9438, 0.2488], ["La", 0.559, 0.8216, 0.3535], ["Ti", 0.354, 0.5291, 0.6982], ["O", 0.3887, 0.4999, 0.3209], ["La", 0.1081, 0.641, 0.6583], ["O", 0.7522, 0.4234, 0.5387], ["La", 0.7621, 0.0367, 0.3476], ["La", 0.7373, 0.8615, 0.6218], ["O", 0.4561, 0.7061, 0.222], ["O", 0.4251, 0.3379, 0.068], ["La", 0.2483, 0.3901, 0.4141], ["O", 0.1206, 0.3393, 0.2577], ["O", 0.8984, 0.4501, 0.9564], ["O", 0.9586, 0.2051, 0.9823], ["O", 0.2911, 0.9977, 0.7718], ["O", 0.6025, 0.3028, 0.8818], ["La", 0.1817, 0.116, 0.6196], ["O", 0.156, 0.4231, 0.0295], ["O", 0.9231, 0.7149, 0.3389], ["O", 0.9888, 0.4889, 0.6341], ["La", 0.0248, 0.1917, 0.3487], ["La", 0.3614, 0.8453, 0.6182], ["La", 0.6315, 0.3109, 0.6745], ["O", 0.694, 0.3773, 0.0774], ["O", 0.6233, 0.1818, 0.2781], ["O", 0.8171, 0.3017, 0.7954], ["O", 0.9432, 0.6806, 0.0855], ["La", 0.2462, 0.265, 0.1265]]}, "structure_after_r2scan": {"lattice_angstrom": [[12.066, 0.004, 0.099], [0.004, 11.695, 0.08], [0.099, 0.08, 11.471]], "sites_fractional": [["O", 0.6535, 0.6594, 0.052], ["La", 0.7425, 0.8639, 0.0308], ["O", 0.7068, 0.9001, 0.2205], ["O", 0.1537, 0.8555, 0.2828], ["O", 0.1143, 0.278, 0.5263], ["O", 0.32, 0.5197, 0.5633], ["O", 0.3222, 0.6766, 0.7473], ["La", 0.7981, 0.5693, 0.1321], ["La", 0.8965, 0.6339, 0.8319], ["La", 0.4883, 0.1527, 0.4604], ["O", 0.7555, 0.7738, 0.8114], ["O", 0.9403, 0.974, 0.0224], ["Ti", 0.2658, 0.0466, 0.919], ["La", 0.0603, 0.5209, 0.2276], ["O", 0.3292, 0.0338, 0.5152], ["O", 0.7063, 0.5116, 0.8372], ["O", 0.8853, 0.46, 0.2965], ["La", 0.0526, 0.8121, 0.1133], ["O", 0.0112, 0.1771, 0.7357], ["La", 0.278, 0.6923, 0.3418], ["Ti", 0.9814, 0.1033, 0.0979], ["O", 0.694, 0.0694, 0.9699], ["O", 0.2131, 0.1967, 0.9233], ["O", 0.182, 0.6662, 0.1324], ["O", 0.145, 0.554, 0.4048], ["La", 0.4013, 0.8421, 0.0727], ["O", 0.8472, 0.909, 0.4738], ["O", 0.1888, 0.7818, 0.5361], ["La", 0.2579, 0.0194, 0.3216], ["O", 0.5328, 0.8524, 0.7129], ["La", 0.9275, 0.3263, 0.6154], ["La", 0.5939, 0.2048, 0.0874], ["La", 0.0225, 0.8401, 0.4413], ["O", 0.4231, 0.7403, 0.4675], ["O", 0.8905, 0.1267, 0.2192], ["O", 0.2908, 0.4416, 0.8064], ["La", 0.407, 0.2861, 0.8631], ["O", 0.4855, 0.2053, 0.6938], ["La", 0.5257, 0.5565, 0.4649], ["O", 0.5173, 0.519, 0.6961], ["O", 0.0881, 0.0399, 0.4558], ["La", 0.8311, 0.6159, 0.4416], ["O", 0.9484, 0.6874, 0.5849], ["O", 0.6, 0.9865, 0.466], ["La", 0.5019, 0.5363, 0.143], ["O", 0.5552, 0.8661, 0.9585], ["La", 0.8547, 0.1, 0.8423], ["O", 0.409, 0.0844, 0.9587], ["O", 0.1159, 0.1171, 0.1751], ["O", 0.6657, 0.7067, 0.4857], ["O", 0.8487, 0.2192, 0.4504], ["La", 0.2315, 0.6, 0.9461], ["La", 0.7245, 0.3497, 0.3529], ["O", 0.6484, 0.5376, 0.2977], ["O", 0.5589, 0.3462, 0.4856], ["O", 0.2229, 0.9287, 0.0143], ["O", 0.7252, 0.0384, 0.7165], ["La", 0.5589, 0.0246, 0.8177], ["Ti", 0.748, 0.3909, 0.9208], ["O", 0.4199, 0.64, 0.9813], ["O", 0.3327, 0.2129, 0.3241], ["La", 0.0524, 0.347, 0.8887], ["O", 0.0868, 0.6657, 0.8347], ["La", 0.5763, 0.6865, 0.8535], ["O", 0.4188, 0.9479, 0.2445], ["La", 0.5585, 0.8304, 0.3371], ["Ti", 0.3682, 0.5372, 0.7067], ["O", 0.3869, 0.5061, 0.318], ["La", 0.1233, 0.6155, 0.632], ["O", 0.7724, 0.4429, 0.5437], ["La", 0.7624, 0.0408, 0.3548], ["La", 0.7171, 0.8602, 0.6186], ["O", 0.4459, 0.7133, 0.2178], ["O", 0.4306, 0.3317, 0.065], ["La", 0.2635, 0.3836, 0.4242], ["O", 0.1374, 0.3471, 0.2759], ["O", 0.8852, 0.4634, 0.9655], ["O", 0.9504, 0.2123, 0.9934], ["O", 0.2734, 0.0006, 0.7702], ["O", 0.6042, 0.2995, 0.8876], ["La", 0.1631, 0.1092, 0.6247], ["O", 0.1542, 0.4295, 0.039], ["O", 0.9524, 0.704, 0.2839], ["O", 0.0124, 0.462, 0.7232], ["La", 0.0209, 0.2039, 0.3563], ["La", 0.3572, 0.8523, 0.6218], ["La", 0.6347, 0.35, 0.6784], ["O", 0.6972, 0.3827, 0.0834], ["O", 0.6252, 0.1858, 0.2898], ["O", 0.8116, 0.2999, 0.7966], ["O", 0.8976, 0.7154, 0.0273], ["La", 0.2529, 0.2752, 0.1312]]}, "run_times": ["r²SCAN and HSE06 on the channel in our DFT code, 2 runs (3 to 12 atoms): 24 to 45 s each on 16 vCPUs (AMD EPYC, Intel Xeon).", "melt, quench and vibrations of the glass with PET-MAD, 6 runs (92 atoms): 1,781 to 1,910 s each on 4 vCPUs (AMD EPYC).", "r²SCAN relaxation of the glass in our DFT code, 6 runs (92 atoms): 167 to 620 s each on 16 vCPUs (AMD EPYC).", "levels of the glass in our DFT code, once with HSE06 and twice with dielectric-dependent PBE0, 6 runs (92 atoms): 241 to 458 s each on 16 vCPUs (AMD EPYC, Intel Xeon).", "melt and quench of the film with PET-MAD, 16 runs (119 atoms): 1,855 to 2,255 s each on 4 vCPUs (AMD EPYC).", "relaxation of the sheet on the film with PET-MAD and D3, 16 runs (155 atoms): 254 to 680 s each on 4 vCPUs (AMD EPYC).", "r²SCAN+rVV10 relaxation of the stack in our DFT code, 15 runs (155 atoms): 105 to 240 s each on 16 vCPUs (AMD EPYC, Intel Xeon).", "r²SCAN+rVV10 relaxation of the stack in our DFT code, with no result as it stopped with an error, 2 runs: 330 to 452 s each on 16 vCPUs (AMD EPYC)."]}